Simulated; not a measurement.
{"formula": "K2CuNbS4", "space_group": "Fddd", "property": "the paramagnet's gap, local moments and mass enhancement, from its d electrons' repulsion", "method": {"name": "DFT+DMFT, starting from the crystal as relaxed in r²SCAN+rVV10", "program": "w2dynamics 1.1.5; Quantum ESPRESSO 7.5; TRIQS 4.0.2", "settings": {"double_counting": "fixed", "bands": "pbesol", "kelvin": 600, "anion_u": true}, "run_in": "PBEsol+DMFT at 600 K with a fixed double counting", "by_quantity": ["band gap: PBEsol+DMFT at 600 K with a fixed double counting, paramagnetic"], "in_general": "Dynamical mean-field theory solves open d shells' density–density repulsion by quantum Monte Carlo, without magnetic order, spin–orbit coupling or correlations between atoms. It starts from DFT, with a fixed U lowering anions' p levels. U is from linear response (±0.5 eV), and J 70% of the atom's. Gaps are mostly within 1 eV of measurement (Fe₂O₃'s is nearly doubled), γ within about threefold. Some Mott insulators stay metallic. This calculation starts from PBEsol's bands. In our tests its gaps on r²SCAN's and PBEsol's bands differed by up to about 0.8 eV, either way. On r²SCAN's its γ was lower in 9 of 10 metals, typically by 15%, and so further below measurement in 8. On r²SCAN's bands over a third of the high-spin oxides of Mn, Fe and Co didn't settle, and so got no values. On PBEsol's, the fluoride MnF₂'s gap is 2 to 4 eV too narrow. Quantum ESPRESSO gives the bands and U. TRIQS gives the orbitals and lattice sums, and w2dynamics the Monte Carlo, which TRIQS repeats. Our own scripts run the loop, fit the self-energy, and derive gaps, masses and γ.", "caveats": ["A broad band may give none, though it holds many states. The gap is found from a self-energy that is continued from imaginary frequencies, so gaps that differ by under about 0.4 eV may differ only by noise.", "Hund's coupling, the double counting and the use of a U on anions were chosen here to suit measured gaps, masses and heat capacities, perhaps including this crystal's."]}, "structure": {"origin_choice": 2, "cell": {"a": 5.525, "b": 12.969, "c": 22.868}, "sites": [["K", "16g", 0.125, 0.125, 0.446], ["Cu", "8a", 0.125, 0.125, 0.125], ["Nb", "8b", 0.125, 0.125, 0.625], ["S", "32h", 0.1196, 0.2732, 0.9313]], "relaxed_in": "r²SCAN+rVV10", "starting_structure": "a measured one from the Crystallography Open Database"}, "values": {"paramagnet's_state_by_DMFT_(insulator_semimetal_bad_metal_damped_metal_or_Fermi_liquid)": "insulator", "paramagnet's_gap_by_DMFT_in_eV": 1.9, "magnetic_ions'_share_of_the_states_at_the_poorer_edge_of_the_gap_by_DMFT_taken_as_0_if_there_is_no_gap_or_a_wide_band_sets_it_in_%": 0, "mass_enhancement_by_DMFT": null, "electronic_heat_capacity_coefficient_γ_by_DMFT_per_formula_unit_in_mJ/(mol_K²)": null, "paramagnet's_largest_lasting_local_moment_along_one_axis_by_DMFT_in_μB": 0, "largest_instantaneous_local_moment_along_one_axis_by_DMFT_in_μB": 1.66}, "notes_on_the_results": {"notes": ["DFT+DMFT of the paramagnet at 600 K, by w2dynamics and TRIQS on Quantum ESPRESSO's PBEsol bands without spin. The p levels are lowered by a fixed U, from linear response in other compounds: 3 eV on S. The d shells have U from linear response and J at 70% of the free atom's: 2.6 and 0.48 eV for Nb. Those of Cu have too few states just above or just below the Fermi level to count as open, and were left as bands. The double counting is fixed at the bands' own d counts, which holds the shells near those, in place of the density's feedback.", "The paramagnet is an insulator, with a gap of 1.9 eV, where the bands have a gap of 2.0 eV. In their nearest 0.5 eV, the main bodies of states are 3% Nb d on the filled side and 59% Nb d on the empty one.", "Nb's d shell holds 4.05 electrons with its share of the bonds (4.07 in the bands), and that number fluctuates by ±1.20. Electrons in each orbital (x lies along a, and z at right angles to a and b): e (dz²) 0.68; e (dx²−y²) 0.79; t₂ (dxz) 0.85; t₂ (dyz) 0.86; t₂ (dxy) 0.87.", "Nb's moment is 1.66 μB at any instant, as a root mean square along one axis, and 0.00 μB of that lasts rather than being screened. Its d states peak at about −4.0, +1.4 and +2.1 eV from the middle of the gap. Peaks that lie over 1 eV away are rough, and may merge. A broad band may give none, though it holds many states. The gap is found from a self-energy that is continued from imaginary frequencies, so gaps that differ by under about 0.4 eV may differ only by noise."]}, "run_times": {"this_calculation": ["Quantum ESPRESSO, DFPT@PBEsol linear-response Hubbard U with its ground state (16 atoms, 1 perturbed atom, coarse k- and q-meshes): 96 min on 16 vCPUs (Intel Xeon)."]}}